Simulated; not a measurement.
{"formula": "TiPdSi", "space_group": "Pnma", "property": "vacancy", "of": {"defect": "Pd vacancy", "charge": 0}, "method": {"name": "r²SCAN supercell, relaxed in a fixed cell", "program": "dft", "known_error": "In 25 pure metals the vacancy's energy was 0.3 eV from the measured one on average and up to 1.1 eV off; no alloy or metallic compound was checked, and of magnetic compounds only two oxides, whose O vacancies were 0.3 and 0.9 eV too high."}, "notes": ["It is in a supercell of 48 atoms that repeats every 9.7 Å.", "In the compound the chemical potential of Pd is at most its element's, and wherever it is lower, the vacancy costs less by as much."], "values": {"formation_energy_with_its_atom_put_in_its_element_eV": 2.61, "the_same_with_no_atom_moved_eV": 2.83, "element_as": "fcc Pd (space group Fm-3m, ferromagnetic in r²SCAN, unlike the real metal; the moments lower that metal by about 10 meV per Pd atom)", "change_of_net_moment_muB": 0.0}, "structure": {"cell": {"a": 6.335, "b": 3.767, "c": 7.388}, "sites": [["Ti", "4c", 0.0293, 0.25, 0.1763], ["Pd", "4c", 0.1453, 0.25, 0.5622], ["Si", "4c", 0.2549, 0.25, 0.8741]], "relaxed_in": "r²SCAN", "starting_structure": "a calculated one from the Materials Project"}, "ground_state": {"method": "r²SCAN", "program": "dft", "energy_above_hull_meV_per_atom": 0, "magnetic_order": "none"}, "notes_on_the_results": {"notes": ["Relaxing moves the nearest atoms: 4 Si by 0.04 to 0.15 Å inwards; 2 Pd by 0.02 Å inwards.", "A learned potential (PET-OMat) gave DFT its first guess, and found no other low minimum by pushing the atoms around this vacancy."]}, "run_times": {"this_property": ["The learned potential PET-OMat, relaxations of a supercell with a vacancy (47 atoms, 1 defect position): 16 s on 16 vCPUs (Intel Xeon).", "r²SCAN relaxation in a fixed cell, 2 runs (3×3×3 k-mesh): 28 s (48 atoms, 4 steps) and 42 s (47 atoms, 5 steps) on 16 vCPUs (AMD EPYC).", "r²SCAN single point, 5 runs: from 15 s (12 atoms, 864 k-points) to 2.0 min (47 atoms, 6×6×6 k-mesh) on 16 vCPUs, summing to 5.5 min.", "r²SCAN single point (12 atoms, 108 k-points): 10 s on 4 vCPUs (AMD EPYC).", "Together these used 1.9 vCPU-hours.", "Its runs, timed or not, include those on the perfect crystal, but not any shared ones behind its element's energy."]}}